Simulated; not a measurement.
{"formula": "HoZnAsO", "space_group": "P4/nmm", "property": "Bader charges", "method": {"name": "r²SCAN, with Bader's analysis of the density", "program": "our DFT code", "known_error": "In our tests on ten compounds of lanthanides with 4f in the core, our DFT code's charge on the lanthanide was 0.03 to 0.08 e higher than VASP's, and no other element's differed by more."}, "notes": ["A Bader charge is not an oxidation state: in a salt it's usually smaller, and in an alloy it also counts how the atoms share the space.", "Our own script averages the atoms' charges, and gives any maximum of the density on a bond between two like atoms of a non-metal or metalloid to those atoms.", "The remaining notes are on the crystal's structure and ground state.", "Ho is calculated as trivalent, with its 4f electrons held in the core, so their moment and levels are left out. Its PAW file is pslibrary's, regenerated with an added f projector that was set by agreement with VASP.", "The gap in r²SCAN is typically 20 to 30% too narrow, by our tests."], "structure": {"origin_choice": 2, "cell": {"a": 3.913, "c": 8.84}, "sites": [["Ho", "2c", 0.25, 0.25, 0.3788], ["Zn", "2a", 0.75, 0.25, 0], ["As", "2c", 0.25, 0.25, 0.8179], ["O", "2b", 0.75, 0.25, 0.5]], "relaxed_in": "r²SCAN", "starting_structure": "a calculated one, made by putting other elements into a structure from the Materials Project or the Crystallography Open Database and relaxing it with the learned potential PET-OMat"}, "values": {"mean_charges_e": {"Ho": 2.1, "Zn": 0.51, "As": -1.21, "O": -1.4}, "mean_basin_volumes_Å3": {"Ho": 14.5, "Zn": 13.5, "As": 27.4, "O": 12.4}}, "ground_state": {"method": "r²SCAN", "program": "our DFT code", "energy_above_hull_meV_per_atom": 0, "magnetic_order_without_4f_moments": "none"}, "run_times": {"this_property": ["Our DFT code, r²SCAN single point with Bader charges (8 atoms, 294 k-points): 17 s on 4 vCPUs (Intel Xeon)."]}}